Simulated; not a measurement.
{"formula": "RbCaUCl6", "space_group": "P-31c", "property": "band gap", "method": {"name": "HSE06, without phonons or spin–orbit coupling", "program": "dft", "known_error": "We have no test on such magnets, and in our tests on four magnetic dioxides of actinides HSE06 missed the measured gap by 0.3 eV on average."}, "notes": ["Spin–orbit coupling, which is left out, splits a partly filled f shell, and may change this gap markedly.", "Coordinates of k are in the reciprocal axes of the conventional cell.", "The remaining notes are on the crystal's structure and ground state.", "The ground state's moments on uranium are the spins alone, without the orbital moments that spin–orbit coupling brings. The real moments on uranium, and their order, may be quite different, or they may vanish.", "r²SCAN+U can choose the wrong magnetic order, or give one to a crystal that really has none."], "caution": "The crystal's structure or ground state is in some doubt; see the notes after the results.", "structure": {"cell": {"a": 7.257, "c": 13.885}, "sites": [["Rb", "2b", 0, 0, 0], ["Ca", "2c", "1/3", "2/3", 0.25], ["U", "2d", "2/3", "1/3", 0.25], ["Cl", "12i", 0.0037, 0.374, 0.1391]], "relaxed_in": "r²SCAN+U (U = 1 eV on uranium)", "starting_structure": "a calculated one from the Alexandria database"}, "values": {"band_gap_eV": 3.37, "gap_type": "direct", "valence_top_at": "M", "conduction_bottom_at": "M", "least_direct_gap_eV": 3.37, "band_gap_with_spin_orbit_eV": null, "sizes_of_the_largest_moments_within_atomic_spheres_μB": {"U": 2.72}}, "ground_state": {"method": "r²SCAN+U", "program": "dft", "energy_above_hull_meV_per_atom": 34, "band_gap_eV": 2.54, "band_gap_with_spin_orbit_eV": 2.31, "magnetic_order": "ferromagnetic", "kind_of_order_is_decided_in_this_method": false}, "notes_on_the_results": {"notes": ["Both edges belong to the majority spin.", "The valence bands are as high at a point near k = (0.33, 0.33, 0.07), to within 0.01 eV.", "HSE06 with spin–orbit coupling isn't set up here for magnets. The change that the coupling makes in r²SCAN+U would leave a gap of 3.14 eV, but what it does to this partly filled shell there needn't hold in HSE06.", "The remaining notes are on the crystal's structure and ground state.", "The magnetic order is undecided, since the lowest states are too close to rank with confidence. The spins lie 7.3 Å or more apart and hardly couple, so they would be paramagnetic at all but the lowest temperatures."]}, "run_times": {"this_property": ["HSE06 single point with band energies (18 atoms, 12 k-points, bands at 3 k-points, spin-polarised): 3.2 min on 16 vCPUs (AMD EPYC).", "HSE06 single point with band energies (18 atoms, 12 k-points, bands at 3 k-points, spin-polarised): 3.5 min on 32 vCPUs (Intel Xeon).", "PBEsol+U single point, 9 runs (18 atoms, 2×2×2 k-mesh, spin-polarised): 24 s to 13 min each on 4 vCPUs (Intel Xeon), summing to 61 min.", "PBEsol+U search for the lowest filling of the orbitals (18 atoms, 2×2×2 k-mesh, spin-polarised, light settings): 16 min on 4 vCPUs (Intel Xeon).", "Together these used 7.9 vCPU-hours."]}}